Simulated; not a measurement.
{"property": "nucleation of a metal on a surface: a small cluster, flat against heaped", "metal": "Mg", "atoms": 6, "substrate": "monolayer MoTe₂", "series": ["Mg clusters on monolayer MoTe₂, by the number of atoms", "Clusters of 6 atoms on monolayer MoTe₂, by the metal", "Clusters of 6 Mg atoms, by the substrate"], "slab": "It's one free-standing layer. Its cell has 48 atoms.", "method": "Plane-wave PAW DFT in our DFT code, with a dipole correction, a 2×2 k-mesh and 0.03 eV of Gaussian smearing, from which the energies are extrapolated to none. r²SCAN+rVV10 (cutoff 450 eV) chose the structures. PBEsol (420 eV) and rev-vdW-DF2 (420 eV) relaxed those again wherever they give a value, with no wider search. Each of these has its own lattice constant. HSE06+D3(BJ) (420 eV) gives single points on r²SCAN+rVV10's structures. In our DFT code each final energy had a search for lower electronic states with collinear spins, which doesn't try every magnetic order. There is no spin–orbit, zero-point or thermal term, and no vibrations were calculated. The free atom is in each method's lowest state, which needn't be the real atom's.", "search": "The learned potentials PET-MAD-S v1.6.0 and PET-OMat-S v1.0.0 (with D3) and a third one relaxed 490 random, grown and altered starts, and any that split or came within 4.3 Å of its periodic image was dropped. r²SCAN+rVV10 at 450 eV on a 1×1 k-mesh shifted off Γ began to relax 23 of their low structures, and went on with 8, of which 4 had the full settings. A potential also chose some of the relaxations' steps, but every structure here ends on DFT's own forces (at most 0.06 eV/Å, or 0.08 in the other relaxed methods).", "definitions": "A cluster is heaped if an atom sits on top of others, or stands over 1.2 Å above one and clearly further from the slab, so an upright one counts. Any other is called flat, and can be tilted, puckered or even three-dimensional. Either may be a saddle. One under which a bond of the slab has parted counts apart, as reacted. Reactions, alloying and defects weren't searched for. But for their difference, the energies are of the lower of flat and heaped, and a positive binding is a gain.", "known_errors": "This method missed our own marks against measurements. In r²SCAN+rVV10, dimers' binding on metals had a median error of 47% (0.09 eV; always guessing the measured median gives 34%), too strong in 6 of 14, with the right sign in 10 of 11 changes over 0.1 eV. Lone atoms' binding, nearly all on metals, had a median error of 26% (0.53 eV; always guessing the measured median gives 15%), too strong in 21 of 26, with the right sign in 48 of 62 changes over 0.1 eV. Whether the flat cluster of six is the lower gave the observed wetting in 50 of 59 pairs, and wrongly said 'wets' in 9 and 'does not wet' in 0, while guessing that metals alone are wetted gets 50. No nitride, silica or passivated face was among these. A search of twice the effort from another seed, on 25 random pairs of this sort, ended over 0.1 eV lower for 8 of 129 structures and as much higher for 1 (by at most 1.2 eV, or 11% of that one's binding against free atoms). It found 6 forms that the first hadn't, and missed 3. With a denser mesh (and a metal one layer thicker) or a wider sheet, the binding per atom of 12 clusters of four against free atoms moved by at most 0.09 eV (2%). Heaped less flat moved by at most 0.11 eV (10% of its mean size), but for one case whose new search missed the lowest heap, by 2.0 eV.", "doubts": ["Some of these results are doubtful; see the notes after them."], "energies_eV": {"heaped less flat, for the whole cluster (positive if flat is lower)": {"r²SCAN+rVV10": 0.0, "PBEsol": 0.09, "rev-vdW-DF2": 0.19, "HSE06+D3(BJ)": 0.13}, "binding per atom, against lone adatoms": {"r²SCAN+rVV10": 0.49, "PBEsol": 0.46, "rev-vdW-DF2": 0.32}, "binding of the last atom, against a lone adatom": {"r²SCAN+rVV10": 0.61, "PBEsol": 0.43, "rev-vdW-DF2": 0.32}, "energy per atom over the bulk metal": {"r²SCAN+rVV10": 0.98, "PBEsol": 0.87, "rev-vdW-DF2": 0.76}, "binding per atom, against free atoms": {"r²SCAN+rVV10": 0.84, "PBEsol": 0.84, "rev-vdW-DF2": 0.61, "HSE06+D3(BJ)": 0.98}, "binding against two clusters, of 4 and 2 atoms": {"r²SCAN+rVV10": 0.97, "PBEsol": 0.77, "rev-vdW-DF2": 0.58, "HSE06+D3(BJ)": 0.91}, "binding against two clusters, of 3 and 3 atoms": {"r²SCAN+rVV10": 0.73, "PBEsol": 0.53, "rev-vdW-DF2": 0.41}}, "agreement_on_the_sign": {"heaped less flat, for the whole cluster (positive if flat is lower)": "too close to tell, as a value is within 0.05 eV of zero", "binding per atom, against lone adatoms": "all 4 methods agree"}, "structures_in_r²SCAN+rVV10": {"surface_cell_ang": [[14.16, 0.0], [7.08, 12.26]], "flat": {"shape": "planar", "raised_atoms": 0, "distances_between_neighbours_ang": [2.97, 2.98, 2.98, 3.0, 3.05, 3.08, 3.09, 3.24, 3.25], "each_atom's_nearest_in_the_slab_ang": ["Te 3.21", "Te 3.16, Te 3.23", "Te 3.02, Te 3.10, Te 3.26", "Te 3.10, Te 3.38", "Te 2.98, Te 3.03, Te 3.22", "Te 3.09, Te 3.30"], "heights_over_the_clean_slab's_highest_atom_but_H_ang": [2.67, 2.66, 2.35, 2.69, 2.27, 2.66], "largest_move_of_a_slab_atom_but_H_ang": 0.07, "atoms'_Hirshfeld_moments_muB": [0.0, 0.0, 0.0, 0.0, 0.0, 0.0], "moment_of_the_cell_muB": 0.0, "highest_filled_and_lowest_empty_level_on_the_mesh_from_the_vacuum_eV": [-3.34, -3.22], "binding_within_the_cluster_lifted_off_and_frozen_eV": 2.01, "binding_of_that_frozen_cluster_to_the_slab_eV": 3.04, "distance_to_its_periodic_image_ang": 7.3, "atoms_from_its_middle_ang": ["Mg -1.54 -0.07 0.12", "Mg 1.55 0.06 0.11", "Mg -2.90 2.56 -0.20", "Mg 0.06 2.75 0.14", "Mg 2.90 -2.55 -0.28", "Mg -0.07 -2.75 0.11"], "nearest_slab_atoms_ang": ["Te 4.45 -1.50 -2.59", "Te -4.45 1.56 -2.58", "Te 2.68 -4.59 -2.52", "Te 0.88 -1.50 -2.55", "Te -2.67 4.62 -2.50", "Te -0.89 1.56 -2.56", "Te 2.66 1.56 -2.52", "Te -2.68 -1.49 -2.56", "Te -0.90 -4.56 -2.52", "Te 0.87 4.62 -2.56"]}, "heaped": {"shape": "three-dimensional", "raised_atoms": 2, "distances_between_neighbours_ang": [2.83, 2.92, 2.94, 3.09, 3.09, 3.11, 3.12, 3.12, 3.35, 3.35, 3.37, 3.37], "each_atom's_nearest_in_the_slab_ang": ["Te 3.16, Te 3.20, Te 3.29", "Te 3.03, Te 3.04, Te 3.04", "Te 5.12", "Te 4.84", "Te 3.16, Te 3.20, Te 3.28", "Te 3.06, Te 3.06, Te 3.09"], "heights_over_the_clean_slab's_highest_atom_but_H_ang": [2.43, 2.2, 4.74, 4.7, 2.43, 2.28], "largest_move_of_a_slab_atom_but_H_ang": 0.18, "atoms'_Hirshfeld_moments_muB": [0.0, 0.0, 0.0, 0.2, 0.0, 0.1], "moment_of_the_cell_muB": 2.0, "highest_filled_and_lowest_empty_level_on_the_mesh_from_the_vacuum_eV": [-3.65, -3.46], "binding_within_the_cluster_lifted_off_and_frozen_eV": 2.55, "binding_of_that_frozen_cluster_to_the_slab_eV": 2.49, "distance_to_its_periodic_image_ang": 9.5, "atoms_from_its_middle_ang": ["Mg 0.78 -1.35 -0.70", "Mg -2.57 -1.48 -0.93", "Mg 1.22 0.70 1.61", "Mg -1.23 -0.71 1.57", "Mg -0.78 1.34 -0.70", "Mg 2.58 1.49 -0.85"], "nearest_slab_atoms_ang": ["Te -0.88 -0.51 -3.26", "Te -4.44 -0.52 -3.13", "Te -2.67 -3.59 -3.13", "Te 2.68 -0.54 -3.14", "Te 0.87 2.58 -3.14", "Te 4.44 2.56 -3.09", "Te -2.71 2.59 -3.05", "Te 0.89 -3.64 -3.05"]}}, "states_in_HSE06+D3(BJ)": {"flat": {"moment_of_the_cell_muB": 0.0, "highest_filled_and_lowest_empty_level_on_the_mesh_from_the_vacuum_eV": [-3.48, -3.02]}, "heaped": {"moment_of_the_cell_muB": 2.0, "highest_filled_and_lowest_empty_level_on_the_mesh_from_the_vacuum_eV": [-3.74, -3.27]}, "clean slab": {"band_edges_from_the_vacuum_on_a_3x3_mesh_through_Gamma_eV": [-5.21, -3.7]}, "D3's_part_of_heaped_less_flat_which_can_jump_with_coordination_eV": 0.32}, "lone_adatom": {"binding_against_the_free_atom_eV": {"r²SCAN+rVV10": 0.35, "PBEsol": 0.39, "rev-vdW-DF2": 0.29}, "in_r²SCAN+rVV10": {"each_atom's_nearest_in_the_slab_ang": ["Te 3.19, Te 3.19, Te 3.24"], "heights_over_the_clean_slab's_highest_atom_but_H_ang": [2.47], "largest_move_of_a_slab_atom_but_H_ang": 0.05, "bader_charge_e": 0.54, "atoms'_Hirshfeld_moments_muB": [0.0], "moment_of_the_cell_muB": 0.0, "highest_filled_and_lowest_empty_level_on_the_mesh_from_the_vacuum_eV": [-4.36, -3.69]}}, "free_atom's_unpaired_electrons": {"r²SCAN+rVV10": 0.0, "PBEsol": 0.0, "rev-vdW-DF2": 0.0, "HSE06+D3(BJ)": 0.0, "r²SCAN+rVV10 in VASP": 0.0}, "bulk_metal_cohesive_energy_eV": {"r²SCAN+rVV10": 1.82, "PBEsol": 1.72, "rev-vdW-DF2": 1.37}, "clean_slab_in_r²SCAN+rVV10": {"band_edges_from_the_vacuum_on_a_3x3_mesh_through_Gamma_eV": [-5.07, -3.9]}, "other_runs": "Those of the lone adatom, the clean slab and the other references are in this pair's record of two atoms, and each smaller cluster's in its own.", "notes_on_the_results": {"doubts": ["The program questioned the state or energy of the flat cluster in HSE06+D3(BJ) (unconfirmed_state)."]}, "run_times": ["relaxations with a learned potential, and not DFT, 5 runs (54 atoms): 1 to 22 s each on one shared H100.", "search for a cluster's structures on the learned potential PET-MAD-S v1.6.0 (54 atoms): 176 s on 8 vCPUs (Intel Xeon).", "search for a cluster's structures on the learned potential PET-OMat-S v1.0.0 (54 atoms): 262 s on 8 vCPUs (AMD EPYC).", "r²SCAN+rVV10 points of a first look at a cluster, in our DFT code, 10 runs (54 atoms): 12 to 17 s each on one H100.", "r²SCAN+rVV10 points of a first look at a cluster (first steps chosen on PET-MAD-S v1.6.0, corrected to them), in our DFT code, 10 runs (54 atoms): 19 to 29 s each on one H100.", "r²SCAN+rVV10 points of a first look at a cluster (first steps chosen on PET-OMat-S v1.0.0, corrected to them), in our DFT code, 3 runs (54 atoms): 18 to 24 s each on one H100.", "r²SCAN+rVV10 points that relax a cluster (first steps chosen on PET-OMat-S v1.0.0, corrected to them), in our DFT code, 2 runs (54 atoms): 13 to 22 s each on one H100.", "r²SCAN+rVV10 points that relax a cluster, in our DFT code, 3 runs (54 atoms): 10 to 19 s each on one H100.", "r²SCAN+rVV10 points that relax a cluster (first steps chosen on PET-MAD-S v1.6.0, corrected to them), in our DFT code, 3 runs (54 atoms): 21 to 28 s each on one H100.", "r²SCAN+rVV10 points that relax a cluster, with the search for lower states (first steps chosen on PET-OMat-S v1.0.0, corrected to them), in our DFT code (54 atoms): 95 s on one H100.", "r²SCAN+rVV10 points that relax a cluster, with the search for lower states, in our DFT code, 2 runs (54 atoms): 31 to 60 s each on one H100.", "r²SCAN+rVV10 points that relax a cluster, with the search for lower states (first steps chosen on PET-MAD-S v1.6.0, corrected to them), in our DFT code (54 atoms): 56 s on one H100.", "PBEsol points that relax a cluster, with the search for lower states (first steps chosen on PET-OMat-S v1.0.0, corrected to them), in our DFT code (54 atoms): 22 s on one H100.", "rev-vdW-DF2 points that relax a cluster, with the search for lower states (first steps chosen on PET-OMat-S v1.0.0, corrected to them), in our DFT code (54 atoms): 28 s on one H100.", "HSE06+D3(BJ) single point of a cluster on its slab, with the search for lower states, in our DFT code, 2 runs (54 atoms): 115 to 224 s each on one H100.", "r²SCAN+rVV10 single points of a cluster lifted off its slab, with the search for lower states, in our DFT code, 2 runs (6 atoms): 13 to 14 s each on one H100.", "PBEsol points that relax a cluster, with the search for lower states (first steps chosen on PET-MAD-S v1.6.0, corrected to them), in our DFT code (54 atoms): 33 s on one H100.", "rev-vdW-DF2 points that relax a cluster, with the search for lower states (first steps chosen on PET-MAD-S v1.6.0, corrected to them), in our DFT code (54 atoms): 36 s on one H100."]}